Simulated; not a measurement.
{"formula": "MoNi2", "space_group": "Immm", "property": "Bader charges", "method": {"name": "r²SCAN, with Bader's analysis of the density", "program": "our DFT code", "known_error": "In our tests on over 100 crystals, our DFT code's and VASP's mean charges of an element differed by 0.01 e in the median, and by about 0.3 e at most, in perchlorates, where our DFT code's match a calculation with all the electrons."}, "notes": ["A Bader charge is not an oxidation state: in a salt it's usually smaller, and in an alloy it also counts how the atoms share the space.", "Our own script averages the atoms' charges, and gives any maximum of the density on a bond between two like atoms of a non-metal or metalloid to those atoms.", "Electrons between the atoms, as in an electride, count as an atom's unless the density has a maximum there."], "structure": {"cell": {"a": 2.597, "b": 3.635, "c": 7.64}, "sites": [["Mo", "2a", 0, 0, 0], ["Ni", "4i", 0, 0, 0.3305]], "relaxed_in": "r²SCAN", "starting_structure": "a calculated one from the Materials Project"}, "values": {"mean_charges_e": {"Mo": 0.62, "Ni": -0.31}, "mean_basin_volumes_Å3": {"Mo": 13.3, "Ni": 11.4}}, "ground_state": {"method": "r²SCAN", "program": "our DFT code", "energy_above_hull_meV_per_atom": 6, "magnetic_order": "none"}, "run_times": {"this_property": ["Our DFT code, r²SCAN single point with Bader charges (3 atoms, 6,000 k-points): 22 s on 4 vCPUs (AMD EPYC)."]}}